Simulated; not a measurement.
{"material": "amorphous Sn₇₆Mg₂₄ oxide", "nominal_atomic_percent": {"Mg": 8.7, "O": 63.77, "Sn": 27.54}, "how_its_cells_were_made": "The learned potential PET-MAD-S 1.6 cooled 6 melts of about 101 atoms (starting temperature 3400 to 3900 K) at 75 to 230 K/ps, with its pressure corrected to DFT's, to 45% of their starting temperature, and then to 300 K in a few ps. VASP, in r²SCAN+rVV10 without spin, then relaxed each glass's atoms and volume at 0 K. Springs kept the hot anions from pairing. So fast a quench leaves more disorder than a real glass has, and the composition may really crystallise or unmix.", "cell": "Number 4 of 6. One cell's values scatter about the glass's.", "atoms_in_the_cell": {"Mg": 8, "O": 64, "Sn": 28}, "structure": {"method": "A learned potential's quench, last relaxed in r²SCAN+rVV10 by our DFT code.", "cubic_cell_side_angstrom": 10.765, "positions_angstrom": {"Mg": [[1.8, 9.51, 2.43], [10.54, 5.1, 8.88], [3.75, 0.91, 10.59], [8.14, 1.9, 2.23], [9.76, 7.2, 3.7], [9.39, 0.29, 7.64], [4.74, 5.44, 5.39], [4.68, 10.6, 2.57]], "O": [[1.34, 3.88, 9.03], [0.12, 9.32, 3.52], [8.2, 7.14, 5.57], [10.07, 2.84, 2.12], [3.13, 9.72, 3.93], [6.16, 6.11, 3.65], [2.36, 2.73, 1.59], [2.07, 0.69, 9.46], [7.62, 3.78, 1.57], [2.47, 6.14, 10.18], [7.54, 0.32, 8.66], [9.21, 1.84, 4.95], [8.19, 4.17, 5.21], [4.15, 10.28, 6.39], [6.68, 3.4, 9.53], [0.78, 6.72, 7.97], [9.32, 9.76, 5.94], [4.08, 4.58, 1.13], [5.01, 7.11, 6.42], [9.3, 5.4, 2.95], [2.95, 2.12, 6.52], [3.37, 6.79, 4.37], [8.91, 0.3, 3.02], [6.11, 4.58, 6.61], [6.4, 8.36, 9.94], [5.09, 0.01, 9.46], [8.22, 8.48, 3.36], [8.37, 2.39, 7.32], [10.49, 9.47, 8.27], [9.39, 3.81, 9.99], [0.23, 1.79, 7.11], [1.5, 8.57, 10.2], [8.68, 9.28, 0.07], [5.74, 8.82, 4.21], [9.66, 4.9, 7.21], [1.12, 10.32, 5.88], [4.72, 7.33, 1.54], [9.82, 6.41, 10.17], [6.87, 0.26, 5.68], [0.28, 7.1, 5.21], [10.19, 7.63, 1.74], [3.67, 2.87, 9.41], [3.36, 10.03, 1.08], [0.59, 3.93, 4.99], [1.21, 1.36, 3.95], [0.69, 4.94, 0.8], [0.4, 10.4, 1.14], [1.74, 5.11, 3.16], [7.47, 6.62, 1.2], [2.51, 8.01, 6.64], [2.89, 5.16, 6.56], [2.25, 7.48, 1.75], [4.61, 5.61, 8.67], [5.61, 2.09, 7.05], [7.76, 1.21, 0.44], [4.97, 1.47, 1.29], [9.98, 1.07, 9.42], [6.62, 2.73, 3.7], [3.9, 8.09, 8.99], [7.48, 6.48, 8.49], [6.25, 9.69, 1.62], [6.57, 9.0, 7.22], [4.21, 4.35, 3.77], [4.12, 1.36, 3.85]], "Sn": [[6.81, 10.36, 10.54], [9.53, 9.53, 1.95], [10.35, 0.18, 4.55], [0.75, 6.97, 0.45], [9.46, 4.49, 1.09], [7.49, 9.05, 5.34], [2.8, 0.64, 5.2], [1.89, 2.17, 8.14], [7.13, 2.25, 5.62], [6.48, 7.83, 2.47], [3.57, 5.95, 2.54], [1.65, 5.69, 5.12], [7.88, 5.59, 6.7], [7.46, 4.67, 3.33], [8.27, 2.21, 9.5], [0.98, 3.17, 3.05], [0.45, 10.36, 9.94], [3.47, 8.28, 0.18], [4.01, 8.52, 5.33], [2.76, 6.51, 8.12], [8.12, 7.38, 10.3], [2.48, 4.1, 10.72], [5.77, 0.1, 7.52], [5.25, 3.7, 8.31], [4.43, 2.84, 2.53], [5.69, 7.45, 8.26], [9.95, 3.2, 6.22], [0.55, 8.48, 6.74]]}}, "density": {"method": "The volume that VASP's r²SCAN+rVV10 gave after the learned potential's quench.", "known_error": "It was 4% from the measured density (root mean square) in 45 oxide glasses and dense films.", "g_per_cm3": 6.05}, "thermal_conductivity": {"method": "Calculated by the harmonic theory of Allen and Feldman, in r²SCAN+rVV10 without spin, by our plane-wave PAW DFT code. That relaxed the cell's atoms again at its volume, to 0.003 eV/Å, and found its force constants by perturbation theory, at 500 eV and Γ. They were interpolated to 4×4×4 wavevectors, with the long-ranged forces of the Born charges. A mode's diffusivity sums its couplings to the others by the heat flux, and we gave that sum's delta function a Gaussian's standard deviation of 1.2 meV, which is four spacings of the lower half of the modes. The modes have Bose–Einstein statistics, and the structure is frozen at every temperature. Anharmonicity, the long free paths of sound waves, any electrons' heat and a film's interfaces are left out.", "known_error": "It usually reads low, and it failed its check on films. For about 55 bulk oxide glasses at room temperature, it gave a median 0.8 of the measured value, and 0.65 to 1.1 for eight in ten. About a quarter of those were measured as diffusivities, which we multiplied by our own heat capacities. For 19 oxide and nitride films the median was 0.8 too, but that range was 0.5 to 1.6, and it predicted the changes between one laboratory's films no better than assuming none. In–Zn and In–Ga–Zn oxides read 0.45 to 0.75, and no oxide of Hf or Zr could be checked. Other temperatures are nearly unchecked, and the cold values can be much lower still, as Si₃N₄'s was at 100 K.", "at_300_k_w_per_m_k": 0.805, "along_x_y_and_z_at_300_k_w_per_m_k": [0.776, 0.838, 0.802], "by_temperature_w_per_m_k": {"100 K": 0.416, "150 K": 0.566, "200 K": 0.674, "250 K": 0.751, "300 K": 0.805, "400 K": 0.873, "500 K": 0.91, "600 K": 0.933}}, "dielectric_response": {"method": "Perturbation theory in r²SCAN+rVV10 by our DFT code, on a shifted 2×2×2 mesh, with the ions' part from the harmonic modes at Γ. One soft mode can dominate that part in a cell.", "known_error": "These weren't themselves checked against measurements. In 356 oxide cells both constants were a median 2% above those of a method in VASP, whose static constant erred by about 25% against measured oxides. That one was 1.6 to 1.8 times too high for five of nine films with much La or Zr, and only 0.4 to 0.6 of the four highest measured constants, those of Nb₂O₅, SrTa₂O₆, LaLuO₃ and a bismuth borate.", "electronic_dielectric_constant": 4.04, "static_dielectric_constant": 13.8, "mean_born_charges_e": {"Mg": 2.17, "O": -2.03, "Sn": 4.02}}, "notes_on_the_results": {"remarks": ["1 of the 6 melts showed Bragg peaks at first, and ended amorphous only when cooled again, faster."]}, "run_times": ["r²SCAN+rVV10 relaxation, perturbation theory with a field and Allen–Feldman sums in our DFT code (100 atoms): 518 s on 16 vCPUs (AMD EPYC)."]}